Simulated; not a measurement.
{"formula": "CuScAs2O7", "space_group": "C2", "property": "electronic permittivity and Born charges", "method": {"name": "HSE06 perturbation theory, with the ions held, on the structure from r²SCAN", "program": "dft", "known_error": "In our tests of HSE06 on 19 crystals without moments, the electronic permittivity was typically 2% from the measured one, and at worst 35% too low."}, "notes": ["The indices and the reflectance, at normal incidence, hold well below the gap and above the vibrations, and the polarisability is by Clausius and Mossotti's relation. A single permittivity is a mean over directions, and the single index and the reflectance follow from the mean electronic permittivity. The principal indices are listed lowest first, and the birefringence is their spread.", "Tensors have x along a and y in the plane of a and b, and a Born tensor is that of the atom at its site's listed position, with a row for each direction of the field. An element's sites are numbered in the structure's order.", "The structure's stability wasn't tested in HSE06.", "The remaining notes are on the crystal's structure and ground state.", "r²SCAN binds monovalent Cu in oxides too weakly against divalent Cu and the metal, by about 0.1 eV for each Cu atom in our test against measurement. So it makes Cu₂O unstable against CuO and Cu, though the real one is stable.", "r²SCAN puts Cu's and Ag's filled d levels too high, so such a compound's gap is typically 0.8 to 1.5 eV too narrow, and can close."], "caution": "Some of these results are doubtful; see the notes after them.", "structure": {"cell": {"a": 6.86, "b": 8.476, "c": 4.922, "beta": 103.93}, "sites": [["Cu", "2a", 0, 0, 0], ["Sc", "2a", 0, 0.6251, 0], ["As", "4c", 0.2104, 0.2865, 0.4104], ["O", "2b", 0, 0.2044, 0.5], ["O", "4c", 0.1155, 0.8075, 0.2853], ["O", "4c", 0.1559, 0.4624, 0.2656], ["O", "4c", 0.246, 0.1485, 0.1795]], "relaxed_in": "r²SCAN", "starting_structure": "a calculated one from the Open Quantum Materials Database"}, "values": {"electronic_permittivity": 3.5, "refractive_index": 1.87, "principal_refractive_indices": [1.815, 1.879, 1.915], "birefringence": 0.101, "reflectance_below_the_gap": 0.092, "electronic_polarisability_Å3_per_formula_unit": 15.1, "electronic_permittivity_tensor": [[3.37, 0, 0.15], [0, 3.53, 0], [0.15, 0, 3.59]], "born_charges_e": [{"site": "Cu", "mean": 1.26, "tensor": [[1.1, 0, 0.25], [0, 1.32, 0], [0.33, 0, 1.34]]}, {"site": "Sc", "mean": 4.2, "tensor": [[3.95, 0, 0.27], [0, 4.27, 0], [-0.13, 0, 4.38]]}, {"site": "As", "mean": 3.9, "tensor": [[4.17, 0.13, -0.13], [-0.4, 3.67, -0.18], [0.04, -0.33, 3.87]]}, {"site": "O1", "mean": -1.92, "tensor": [[-3.35, 0, 0.64], [0, -1.16, 0], [0.45, 0, -1.27]]}, {"site": "O2", "mean": -1.85, "tensor": [[-1.58, -0.17, -0.7], [-0.19, -1.55, -0.25], [-0.59, -0.42, -2.4]]}, {"site": "O3", "mean": -1.98, "tensor": [[-1.38, 0.32, -0.22], [0.52, -2.67, 0.97], [-0.29, 1.04, -1.88]]}, {"site": "O4", "mean": -1.84, "tensor": [[-2.05, 0.26, 0.47], [0.36, -1.66, -0.62], [0.52, -0.49, -1.81]]}]}, "ground_state": {"method": "r²SCAN", "program": "dft", "energy_above_hull_meV_per_atom": 60, "magnetic_order": "none"}, "notes_on_the_results": {"notes": ["Where the gap without exact exchange is narrow or closed, as it is here, HSE06's electronic permittivity can be far off."]}, "run_times": {"this_property": ["HSE06 single point (11 atoms, 60 k-points): 19 s on 16 vCPUs (Intel Xeon).", "HSE06 DFPT permittivity and Born charges with their ground state (11 atoms, 60 k-points, further k-points of its own for the field's response): 51 s on 16 vCPUs (Intel Xeon).", "Together these used 19 vCPU-minutes."]}}